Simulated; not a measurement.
{"formula": "Sc3ZrC2Sb2", "space_group": "P3m1", "property": "electric field gradients and quadrupole couplings", "method": {"name": "r²SCAN", "program": "dft", "known_error": "In our tests on 74 crystals, 83 quadrupole couplings of various elements lay typically 10% from the measured ones, and within 25% four times in five, though small ones can be far off."}, "notes": ["The gradients are for atoms at rest. Vzz is the tensor's principal value of largest size. A coupling is the size of eQVzz/h, for the isotope's tabulated quadrupole moment Q (Stone, IAEA, INDC(NDS)-0833, 2021). A site's number counts its element's sites in the structure's order.", "Spin–orbit coupling is left out, which can move the gradients at and beside Sb. In our tests it moved some heavy elements' by next to nothing, and Bi's in Bi₂Se₃ by over half."], "structure": {"cell": {"a": 3.429, "c": 14.136}, "sites": [["Sc", "1a", 0, 0, 0], ["Sc", "1a", 0, 0, 0.3303], ["Sc", "1b", "1/3", "2/3", 0.4988], ["Zr", "1b", "1/3", "2/3", 0.8273], ["C", "1c", "2/3", "1/3", 0.4152], ["C", "1c", "2/3", "1/3", 0.9126], ["Sb", "1a", 0, 0, 0.6653], ["Sb", "1b", "1/3", "2/3", 0.1643]], "relaxed_in": "r²SCAN", "starting_structure": "a calculated one from the Open Quantum Materials Database"}, "values": {"sites": {"Sc1": {"Vzz_1e21_V_per_m2": 0.79, "asymmetry": 0.0, "isotope": "45Sc", "quadrupole_coupling_size_MHz": 4.19, "highest_NQR_line_MHz": 0.897}, "Sc2": {"Vzz_1e21_V_per_m2": 1.13, "asymmetry": 0.0, "isotope": "45Sc", "quadrupole_coupling_size_MHz": 6.01, "highest_NQR_line_MHz": 1.29}, "Sc3": {"Vzz_1e21_V_per_m2": 1.61, "asymmetry": 0.0, "isotope": "45Sc", "quadrupole_coupling_size_MHz": 8.55, "highest_NQR_line_MHz": 1.83}, "Zr": {"Vzz_1e21_V_per_m2": 2.09, "asymmetry": 0.0, "isotope": "91Zr", "quadrupole_coupling_size_MHz": 8.88, "highest_NQR_line_MHz": 2.66}, "C1": {"Vzz_1e21_V_per_m2": 0.48, "asymmetry": 0.0}, "C2": {"Vzz_1e21_V_per_m2": 0.2, "asymmetry": 0.0}, "Sb1": {"Vzz_1e21_V_per_m2": -30.1, "asymmetry": 0.0, "Vzz_axis": "along c", "isotope": "121Sb", "quadrupole_coupling_size_MHz": 395, "highest_NQR_line_MHz": 118}, "Sb2": {"Vzz_1e21_V_per_m2": -33.8, "asymmetry": 0.0, "Vzz_axis": "along c", "isotope": "121Sb", "quadrupole_coupling_size_MHz": 444, "highest_NQR_line_MHz": 133}}}, "ground_state": {"method": "r²SCAN", "program": "dft", "energy_above_hull_meV_per_atom": 96, "magnetic_order": "none"}, "notes_on_the_results": {"notes": ["By Löwdin's projections, Sb1's p orbital along the axis of Vzz holds 1.41 electrons, and the two across it 1.11 each on average; Sb2's p orbital along the axis of Vzz holds 1.46 electrons, and the two across it 1.11 each on average. These counts move charge from anions to cations, so they compare only between sites with like neighbours, and to about 0.03 electron. In our tests such counts followed large changes of a gradient, but not always those of about 10%.", "At Sc1, Sc2, Sc3, Zr, C1 and C2, a coarser mesh of k-points may change the gradient by up to a quarter, or by 0.04 × 10²¹ V/m² where it is small."]}, "run_times": {"this_property": ["r²SCAN single point with electric field gradients, 2 runs (8 atoms): 8 s (1,805 k-points) and 22 s (3,042 k-points) on 16 vCPUs (AMD EPYC).", "r²SCAN single point (8 atoms, 784 k-points): 30 s on 4 vCPUs (AMD EPYC).", "Together these used 10 vCPU-minutes."]}}